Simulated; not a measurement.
{"property": "formation energy and charge levels of a defect in a 2D semiconductor or insulator", "host": "monolayer MoSe₂ (2H)", "formula": "MoSe2", "defect": "Cl on a site of Se beside a vacancy on a site of Se across the layer", "symbol": "Cl_Se–v_Se(across)", "series": ["Atoms on a site of Se, beside a vacancy on a site of Se across the layer, in monolayer MoSe₂, with what is put in changing", "Monolayers with Cl on the site of an anion beside a vacancy on the site of an anion across the layer, with the host changing"], "method": "Plane-wave PAW DFT in our DFT code, on a free-standing monolayer that repeats only in its plane, with no symmetry and no vibrations. r²SCAN+rVV10 made 75 rough relaxations in a cell of 48 sites at one k-point, from different sites, remade bonds, random moves and net spins, and from the lowest neutral shapes among 120 relaxations in the learned potential PET-MAD and in another. r²SCAN+rVV10 relaxed the lowest few at each charge in the main cell of 108 sites at Γ, and HSE06, which has no dispersion here, relaxed the lowest few of those, and each charge's shape at the next. r²SCAN+rVV10 also tried HSE06's lowest. rev-vdW-DF2 relaxed only r²SCAN+rVV10's lowest, or failing that HSE06's. Each of these three functionals has its own lattice, which is held. Forces were brought under 0.025 eV/Å. The charges from −2 to +2 were tried. The screened hybrid is a single point on HSE06's structure. It is r²SCAN with a share of exact exchange that follows the sheet's calculated screening, from 6% at short range to 100% at long range. Spin–orbit coupling is only in the values that name it, which are single points with any moment along the normal. Each listed charge's lowest state in the main cell was tested by our DFT code's search for lower electronic states. A charged cell is corrected to a lone defect by our own form of the dielectric-slab correction (after Komsa and others, Phys. Rev. X 4, 031044), with r²SCAN+rVV10's static polarisabilities and the far atoms' potentials.", "lab_check_and_known_error": "This kind missed its lab check for levels, sites and ionisation energies, and passed it for the type of doping. The levels were measured by tunnelling in Mo and W dichalcogenides on substrates, while these sheets are free, and are themselves uncertain by 0.1 to 0.35 eV. With spin–orbit shifts added, HSE06's one-electron levels missed 21 measured depths by 0.30 eV on average (14% of the gap, against a mark of 10%), mostly by being shallower, and ordered 87% of clearly different pairs rightly. Its charge transition levels missed 12 by 0.29 eV (15%), the screened hybrid's by 0.27 (14%), and both ordered only 55% rightly. HSE06 had the measured type of doping in 24 of 26 cases, and the site, shape or spin in 10 of 14, some of them measured on thicker crystals, and two hosts' ionisation energies missed by 3% on average. Before doubtful measurements were set aside those were 25 of 29, 10 of 15 and, for three hosts, 6%. No formation energy was checked against a measurement. In r²SCAN+rVV10, and mostly in Mo and W dichalcogenides, a cell about twice as large moved formation energies and levels by 0.02 eV on average (under 1% of the mean energy or gap), though a shallow carrier's can move by 0.2. In that functional VASP repeated 49 formation energies to 0.02 eV on average (0.7% of their mean size), and 99 levels to under 0.01 eV (0.3% of the gap). In 59 cases from across this kind, a search with three times the starts found an HSE06 state that was over 0.1 eV lower (4% of a typical gap) at 10 of 195 charges, by up to 0.85 eV, though at none in a Mo or W dichalcogenide.", "definitions": "A defect counts as named while its guests stay near their sites and no other atom leaves its own by most of a bond. Other defects of the same atoms, such as swaps, weren't searched in full. Charge transition levels are thermodynamic, between the lowest shapes and spins found at each charge, and include the weakly screened energy of charging a sheet in vacuum. Of the band gaps, only the screened hybrid's and G₀W₀'s have that energy too, so a level just beyond another method's edge (a negative depth) can be inside a free sheet's gap. The screened hybrid's depths can be a few tenths of an eV too large, as its gap is mostly wider than G₀W₀'s and lacks spin–orbit coupling. A substrate or a dielectric would narrow the gap, and make donors and acceptors shallower. A carrier spreads over the cell if its mean weight on the outer half of the atoms is over 60% of that on all. A charge that is only such a carrier isn't counted, and a method that doesn't hold a charge has no value for its levels. A defect that is positive at mid-gap acts as a donor, and one that is negative as an acceptor, while a neutral one may still be a deep trap. There two charges are given where a level lies within 0.1 eV, and a neutral defect's spread carrier counts as given up. The screening length is 2π times the in-plane polarisability. One-electron levels are Kohn–Sham eigenvalues above that method's valence band, aligned by the far atoms with no charge correction. They're among the ten bands on either side of the last filled one, less those that spread over the cell. Without spin or spin–orbit coupling each holds two electrons. HSE06's solid reservoirs have r²SCAN+rVV10's cells, which are scaled to its own minimum unless they hold layers, chains or molecules. In a limit that is rich in one of the host's elements, the monolayer sets the other's, and no further compound is considered. A method in which the monolayer is unstable against its elements has no such limits. Heights count from the bent sheet, and nearest atoms are in Å from the defect's middle, with z along the normal. Moments are Hirshfeld's. A small v is a vacancy.", "notes": ["Cl_Se–v_Se(across)(0) has opposed moments in HSE06, which favours them, so it may be a broken-symmetry stand-in for the true spin state. Its largest moment is 0.7 μB there, and 0.6 in r²SCAN+rVV10.", "At the charge +2, r²SCAN+rVV10 didn't hold a further hole at the defect.", "In HSE06 the level to the charge -2 lies well inside the conduction band, and isn't listed."], "host_values": {"lattice_constants_Å": {"HSE06": [3.281], "r²SCAN+rVV10": [3.304], "rev-vdW-DF2": [3.304]}, "bonds_in_HSE06_Å": {"Mo–Se": [2.51]}, "band_gap_eV": {"HSE06": 1.98, "screened hybrid": 2.44, "r²SCAN+rVV10": 1.57, "rev-vdW-DF2": 1.49, "r²SCAN+rVV10 with spin–orbit coupling": 1.46, "G₀W₀ from r²SCAN, on HSE06's structure": 2.18}, "valence_band_from_the_vacuum_eV": {"HSE06": -5.72, "screened hybrid": -5.99, "r²SCAN+rVV10": -5.58, "rev-vdW-DF2": -5.53, "r²SCAN+rVV10 with spin–orbit coupling": -5.48}, "static_screening_length_in_r²SCAN+rVV10_Å": 49.5, "carriers_trapped_by_the_perfect_sheet": {"about": "In the same cells and methods, the sheet with no defect was searched for a pair of holes or of electrons that traps itself, from joined atoms and broken bonds, and in HSE06 for a single carrier, from a few distortions. A positive depth means that they are lower trapped than in the band, and a negative one that the state is metastable. No barrier to trapping was calculated, and none of this was checked against a measurement.", "states": [{"carriers": "an electron", "structure_in_HSE06": "No bond is made or broken. The largest moment is 0.53 μB, on Mo.", "transition": "(0/-1)", "below_the_conduction_band_eV": {"HSE06": -0.29, "screened hybrid": -0.07}}]}, "formation_energy_eV_per_formula_unit": {"HSE06": -2.31, "r²SCAN+rVV10": -2.05, "rev-vdW-DF2": -1.85}}, "formation_energy_when_neutral_eV": {"from Cl₂ gas and solid Se (P3_121)": {"HSE06": 3.15, "r²SCAN+rVV10": 2.85, "rev-vdW-DF2": 2.77}, "on the two limits": "They are lower bounds, since a guest's own compounds with the host's elements may form first, which can raise them by several eV.", "Mo-rich, with Cl from Cl₂ gas": {"HSE06": 0.84, "r²SCAN+rVV10": 0.81, "rev-vdW-DF2": 0.92}, "Se-rich, with Cl from Cl₂ gas": {"HSE06": 3.15, "r²SCAN+rVV10": 2.85, "rev-vdW-DF2": 2.77}}, "energy_to_part_it_into_its_two_neutral_defects_eV": {"HSE06": 0.75, "r²SCAN+rVV10": 0.7, "rev-vdW-DF2": 0.65}, "charge_with_the_Fermi_level_at_mid_gap": {"HSE06": "0", "screened hybrid": "0", "r²SCAN+rVV10": "0", "rev-vdW-DF2": "0"}, "charges_stable_within_the_gap": {"HSE06": [1, 0, -1], "screened hybrid": [1, 0, -1]}, "charge_transition_levels": [{"transition": "(+1/0)", "from_the_vacuum_eV": {"HSE06": -5.16, "screened hybrid": -5.12, "r²SCAN+rVV10": -5.12, "rev-vdW-DF2": -5.04, "r²SCAN+rVV10 with spin–orbit coupling": -5.11}, "above_the_valence_band_eV": {"HSE06": 0.57, "screened hybrid": 0.86, "r²SCAN+rVV10": 0.46, "rev-vdW-DF2": 0.49, "r²SCAN+rVV10 with spin–orbit coupling": 0.37}, "below_the_conduction_band_eV": {"HSE06": 1.41, "screened hybrid": 1.57, "r²SCAN+rVV10": 1.11, "rev-vdW-DF2": 1.0, "r²SCAN+rVV10 with spin–orbit coupling": 1.09}}, {"transition": "(0/-1)", "from_the_vacuum_eV": {"HSE06": -4.19, "screened hybrid": -4.15, "r²SCAN+rVV10": -4.16, "rev-vdW-DF2": -4.09, "r²SCAN+rVV10 with spin–orbit coupling": -4.16}, "above_the_valence_band_eV": {"HSE06": 1.54, "screened hybrid": 1.84, "r²SCAN+rVV10": 1.42, "rev-vdW-DF2": 1.44, "r²SCAN+rVV10 with spin–orbit coupling": 1.32}, "below_the_conduction_band_eV": {"HSE06": 0.44, "screened hybrid": 0.6, "r²SCAN+rVV10": 0.15, "rev-vdW-DF2": 0.05, "r²SCAN+rVV10 with spin–orbit coupling": 0.14}}], "agreement_of_the_methods": "HSE06, r²SCAN+rVV10 and rev-vdW-DF2 agree on the sign of the formation energy from the elements, and span 0.38 eV, or 12% of the largest. HSE06, screened hybrid, r²SCAN+rVV10 and rev-vdW-DF2 agree on its charge at mid-gap. From the vacuum, the 4 functionals' (+1/0) levels span 0.12 eV, or 6% of HSE06's gap. From the vacuum, the 4 functionals' (0/-1) levels span 0.10 eV, or 5% of HSE06's gap.", "states": [{"charge": 1, "method": "HSE06", "net_spin_μB": 0, "structure": "One Cl lies on a site of Se, with 3 Mo at 2.40 Å. A site of Se is empty, and around it Mo–Mo is 3.08 Å, against 3.28 Å in the perfect sheet. The two sites are 3.30 Å apart, one above the other.", "Bader_charges_e": ["Cl -0.56"], "one_electron_levels_in_the_gap_eV": {"HSE06": ["1.36 (×2): empty, 72% on Mo, 28% on Se"], "r²SCAN+rVV10 with spin–orbit coupling": ["0.83 (×2): empty", "0.87 (×2): empty"]}, "charge_correction_eV": 0.72, "nearest_atoms": ["Cl 0.00 0.00 1.73", "Mo -1.54 0.89 0.12", "Mo 1.54 0.89 0.12", "Mo 0.00 -1.78 0.12", "Se 1.59 2.73 -1.57", "Se -1.59 2.73 -1.58", "Se 1.57 -2.74 -1.57", "Se -3.16 0.01 -1.57", "Se -1.57 -2.74 -1.57", "Se 3.16 0.01 -1.58", "Se -1.65 2.81 1.72", "Se 1.61 -2.84 1.72", "Se 1.65 2.81 1.72", "Se -3.26 0.03 1.72", "Se 3.26 0.03 1.72", "Se -1.61 -2.84 1.72"]}, {"charge": 0, "method": "HSE06", "net_spin_μB": 1, "structure": "One Cl lies on a site of Se, with 3 Mo at 2.41 Å. A site of Se is empty, and around it Mo–Mo is 3.08 (×2) and 3.23 Å, against 3.28 Å in the perfect sheet. The two sites are 3.30 Å apart, one above the other.", "largest_moments_μB": ["Mo 0.68", "Mo 0.67", "Mo -0.35", "Mo -0.11"], "Bader_charges_e": ["Cl -0.59"], "one_electron_levels_in_the_gap_eV": {"HSE06": ["0.44: up, filled, 70% on Mo, 29% on Se", "1.73: up, empty, 74% on Mo, 25% on Se", "1.72: down, empty, 74% on Mo, 25% on Se", "1.87: down, empty, 68% on Mo, 31% on Se"], "r²SCAN+rVV10 with spin–orbit coupling": ["0.54: filled", "1.19: empty", "1.23: empty", "1.33: empty"]}, "nearest_atoms": ["Cl -0.01 -0.01 1.73", "Mo 1.53 0.88 0.12", "Mo 0.07 -1.83 0.15", "Mo -1.55 0.97 0.16", "Se 1.58 2.73 -1.57", "Se 3.16 0.00 -1.58", "Se -1.54 -2.74 -1.55", "Se -3.14 0.04 -1.55", "Se -1.58 2.76 -1.58", "Se 1.60 -2.75 -1.58", "Se 3.27 0.02 1.71", "Se 1.65 2.82 1.71", "Se -1.62 -2.84 1.73", "Se -3.27 0.01 1.73", "Se -1.64 2.87 1.75", "Se 1.66 -2.86 1.75"]}, {"charge": -1, "method": "HSE06", "net_spin_μB": 2, "structure": "One Cl lies on a site of Se, with 3 Mo at 2.41 Å. A site of Se is empty, and around it Mo–Mo is 3.17 Å, against 3.28 Å in the perfect sheet. The two sites are 3.30 Å apart, one above the other.", "largest_moments_μB": ["Mo 0.73", "Mo 0.73", "Mo 0.73", "Mo -0.14", "Mo -0.14", "Mo -0.14"], "Bader_charges_e": ["Cl -0.61"], "one_electron_levels_in_the_gap_eV": {"HSE06": ["0.73 (×2): up, filled, 73% on Mo, 26% on Se", "0.34: down, filled, 75% on Mo, 23% on Se"], "r²SCAN+rVV10 with spin–orbit coupling": ["0.21: filled", "0.82: filled", "0.87: filled"]}, "charge_correction_eV": 0.72, "nearest_atoms": ["Cl 0.00 0.00 1.73", "Mo 0.00 -1.83 0.16", "Mo -1.58 0.91 0.16", "Mo 1.58 0.91 0.16", "Se -1.57 -2.74 -1.56", "Se -1.59 2.73 -1.56", "Se 1.57 -2.74 -1.56", "Se 3.16 0.01 -1.56", "Se 1.59 2.73 -1.56", "Se -3.16 0.01 -1.56", "Se -1.64 2.85 1.74", "Se 1.64 2.85 1.74", "Se 3.29 0.00 1.74", "Se -3.29 0.00 1.74", "Se -1.65 -2.85 1.74", "Se 1.65 -2.85 1.74"], "next_states_found": [{"higher_by_eV": {"HSE06": 0.17}, "net_spin_μB": 0, "structure": "One Cl lies on a site of Se, with 3 Mo at 2.41 Å. A site of Se is empty, and around it Mo–Mo is 3.05 and 3.22 (×2) Å, against 3.28 Å in the perfect sheet. The two sites are 3.30 Å apart, one above the other. Its moments are opposed (a broken-symmetry state), so this isn't a true gap between multiplets."}, {"higher_by_eV": {"HSE06": 0.26}, "net_spin_μB": 0, "structure": "One Cl lies on a site of Se, with 3 Mo at 2.41 Å. A site of Se is empty, and around it Mo–Mo is 2.83 and 3.22 (×2) Å, against 3.28 Å in the perfect sheet. The two sites are 3.30 Å apart, one above the other. Of the host's atoms, these have drawn together: Mo–Mo from 3.28 to 2.83 Å."}]}], "run_times": ["r²SCAN+rVV10 single point in our DFT code (48 atoms): 16 s on 4 vCPUs (AMD EPYC).", "r²SCAN+rVV10 rough relaxations of the search, up to eight in turn, in our DFT code, 20 runs (47 atoms): 22 to 3,590 s each on 4 vCPUs (AMD EPYC 9755).", "relaxations with a learned potential, and not DFT (47 atoms): 3 s on one shared H100.", "relaxations with the learned potential PET-MAD, and not DFT (47 atoms): 88 s on 16 vCPUs (Intel Xeon).", "r²SCAN+rVV10 single point in our DFT code, 6 runs (107 to 108 atoms): 37 to 197 s each on 16 vCPUs (AMD EPYC, AMD EPYC 9755, Intel Xeon 6975P-C).", "r²SCAN+rVV10 relaxation in our DFT code, 10 runs (107 atoms): 92 to 752 s each on 16 vCPUs (AMD EPYC 9755, Intel Xeon 6975P-C, Intel Xeon Platinum 8488C).", "HSE06 single point in our DFT code (108 atoms): 18 s on one H200.", "HSE06 relaxation in our DFT code, 8 runs (107 atoms): 12 to 43 s each on one H100.", "HSE06 search for a lower electronic state in our DFT code, 4 runs (107 atoms): 48 to 72 s each on one H100.", "r²SCAN+rVV10 search for a lower electronic state in our DFT code, 5 runs (107 atoms): 439 to 1,468 s each on 16 vCPUs (AMD EPYC 9755, Intel Xeon 6975P-C).", "screened hybrid single point in our DFT code (108 atoms): 23 s on one H200.", "screened hybrid single point with a search for a lower electronic state in our DFT code, 4 runs (107 atoms): 48 to 152 s each on one H100.", "rev-vdW-DF2 single point in our DFT code (108 atoms): 30 s on 16 vCPUs (AMD EPYC).", "rev-vdW-DF2 relaxation with a search for a lower electronic state in our DFT code, 4 runs (107 atoms): 164 to 423 s each on 16 vCPUs (AMD EPYC 9755, Intel Xeon 6975P-C, Intel Xeon Platinum 8259CL).", "r²SCAN+rVV10 spin–orbit single point in our DFT code (108 atoms): 14 s on one H200.", "r²SCAN+rVV10 spin–orbit single point with a search for a lower electronic state in our DFT code, 4 runs (107 atoms): 21 to 54 s each on one H100."]}